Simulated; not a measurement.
{"formula": "CaMg2N2", "space_group": "P-3m1", "property": "point defect", "of": {"defect": "Ca on Mg's site"}, "method": {"name": "DD-RSH-CAM supercell at one k-point, with the atoms held where r²SCAN left them after a search in PBEsol, and corrected for its size", "program": "VASP 6.6.1, with our DFT code for the band gap and the permittivities, and pydefect 0.10.1 for the correction"}, "notes": ["Charges from +2 to −2 were calculated, in a supercell of 90 atoms whose images lie 10.6 Å apart. There, at one mean-value k-point, away from Γ, VASP relaxed 17 defect structures with PBEsol, and then, with r²SCAN, the best at each charge that the defect held. A relaxation stops, often at its first step in the second functional, once it is predicted to gain under 4 meV more in the first or 8 meV in the second, and that gain is counted. One that runs out of steps may have up to 50 meV left. The size correction (after Kumagai and Oba) uses a static permittivity of 13 to 21 by axis.", "An electron that might trap itself beside it wasn't sought. Only the nearest neighbours are listed, so longer bonds may be left out.", "The remaining notes are on the crystal's structure and ground state.", "The gap in r²SCAN is typically 20 to 30% too narrow, by our tests."], "values": {"host_band_gap_eV": 3.68, "stable_charges": [1, 0], "transition_levels": [{"charges": "+1/0", "above_valence_band_eV": 0.42, "below_conduction_band_eV": 3.25}]}, "structure": {"cell": {"a": 3.53, "c": 6.056}, "sites": [["Ca", "1a", 0, 0, 0], ["Mg", "2d", "1/3", "2/3", 0.3598], ["N", "2d", "1/3", "2/3", 0.7331]], "relaxed_in": "r²SCAN", "starting_structure": "a calculated one from the Materials Project"}, "ground_state": {"method": "r²SCAN", "program": "our DFT code", "energy_above_hull_meV_per_atom": 0, "magnetic_order": "none"}, "notes_on_the_results": {"notes": ["VASP then ran DD-RSH-CAM on two of the defect's structures and on the perfect cell, with the atoms held. Those are the states that were stable in r²SCAN or might become so, and the hybrid hasn't tested any other charge. The valence-band top is the perfect cell's highest level, moved by r²SCAN's step from its k-point to the true top, and the gap of 3.7 eV is DD-RSH-CAM's by our DFT code. DD-RSH-CAM's share of exact exchange falls from 100% at short range to 19% at long range, which is the inverse of the crystal's electronic permittivity, and is half way between at 0.4 Å.", "As the Fermi level rises through the gap, the defect's charge goes from +1 to 0. (+1/0) lies 0.42 eV above the valence-band top and 3.25 eV below the conduction-band bottom. No negative state was found to be stable in the gap.", "Counting from the valence-band top, the study from r²SCAN's energies, in HSE06's gap of 3.3 eV, has (+1/0) at 0.22 eV. That puts (+1/0) 3.03 eV below HSE06's conduction-band bottom. That study's energy at a charge of +1 isn't plain r²SCAN's, whose self-interaction tends to spread a carrier. The trapped hole's energy is taken from its orbital, as calculated in the same structure without that carrier.", "At a charge of 0, it has 4 N at 2.27 to 2.41 Å and 3 Mg at 2.74 Å, where Mg had 4 N at 2.11 to 2.26 Å and 3 Mg at 2.65 Å. At a charge of +1, with one unpaired electron and 64% of the atoms' spin on one N, it has 4 N at 2.25 to 2.41 Å, where Mg had 4 N at 2.11 to 2.26 Å."], "on_the_method": {"known_error": "This sort of defect wasn't checked systematically, but donors' levels deeper than 0.1 eV were 0.4 eV from measured ones on average, and anion vacancies' 0.2 eV."}}, "run_times": {"this_property": ["Our DFT code, r²SCAN DFPT permittivity and Born charges with their ground state (5 atoms, 288 k-points, further k-points of its own for the field's response): 12 s on 4 vCPUs (AMD EPYC).", "Our DFT code, RPA@r²SCAN dielectric matrix at one q-point with its ground state (5 atoms, 9 k-points, 587 empty bands, 150 eV screening cutoff): 5 s on 4 vCPUs (AMD EPYC).", "Our DFT code, DD-RSH-CAM single point (5 atoms, 196 k-points): 7 s on 16 vCPUs (AMD EPYC).", "Our DFT code, DD-RSH-CAM's screened stand-in single point with band energies (5 atoms, 196 k-points, bands at 2 k-points): 41 s on 16 vCPUs (AMD EPYC).", "Our DFT code, r²SCAN single point (5 atoms, 196 k-points): 4 s on 4 vCPUs (AMD EPYC).", "Our DFT code, HSE06 single point with band energies (5 atoms, 196 k-points, bands at 2 k-points): 14 s on 16 vCPUs (AMD EPYC).", "Our DFT code, r²SCAN single point with band energies (5 atoms, 320 k-points, bands at 4 k-points): 5 s on 4 vCPUs (AMD EPYC).", "Our DFT code, r²SCAN DFPT Γ-point phonons, permittivity and Born charges with their ground state (5 atoms, 288 k-points, further k-points of its own for the field's response): 13 s on 16 vCPUs (AMD EPYC).", "pydefect, finite-size charge corrections, 18 runs: 2 to 7 s each on 4 vCPUs (AMD EPYC), summing to 50 s.", "Its runs, timed or not, include those on the perfect crystal, and the semilocal search for the defect's structures."]}}